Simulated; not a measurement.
{"series": "The resistivity of H paired with a vacancy or a displaced atom in conductors for wiring", "what_changes": "the conductor, and the pair", "about": "These values are gathered from the members' own records, and the series may have further members that aren't given here. A pair of members is compared in the methods that have both. The methods disagree on it if two put it in opposite orders, each by more than any stated margin, and it's otherwise too close to tell if one is within that margin. Signs are counted likewise. A percentage is null where the mean size is within the margin. Agreement between methods doesn't show that they're right.", "quantities": [{"quantity": "the added resistivity in the dilute limit, in µΩ·cm per at.%, as a mean over directions", "methods_and_checks": ["The cold residual resistivity of a lone relaxed defect, by plane-wave PAW DFT, with no spin–orbit coupling. This method passed its lab check on elemental metals. The main method differed from the measured residual resistivities of 67 solutes and vacancies, in 12 elemental metals, by 30% on average, where our limit for passing is 35%. The 6 vacancies were off by a factor of 1.6 on average (5 too high), and the 12 solutes in cobalt by a factor of 1.6 on average (11 too low). The worst was a magnetic solute, too low by a factor of 4.9 in r²SCAN, but within a quarter in three other functionals. The main method differed from 6 less certain values, among them Ru's only two, by a factor of 2.3 on average. We found no measurement for Rh, Ir or a compound."], "members": [{"member": "CuAl2: H in a hole 3.5 Å from a vacancy on the Cu site", "note": "In r²SCAN the pair is hardly bound, if at all, as its energy is +0.02 eV against two separate defects, H between the sites and a vacancy on the Cu site.", "r²SCAN": 4.83, "PBEsol": 4.26, "RPBE": 4.03, "LAK": 4.94}, {"member": "NiAl: H at a vacancy of Ni, near Ni on the Al site", "r²SCAN": 8.44, "PBEsol": 8.06, "RPBE": 8.02, "LAK": 8.79}, {"member": "RuAl: H at a vacancy of Ru, near Ru on the Al site", "note": "It has a moment only in r²SCAN, and r²SCAN tends to overstate metals' moments.", "r²SCAN": 12.7, "PBEsol": 13.5, "RPBE": 13.8}, {"member": "CuAl: H at a vacancy of Cu, near Cu on the Al site 4i (number 1)", "r²SCAN": 8.04, "PBEsol": 7.39, "RPBE": 7.48, "LAK": 8.09}, {"member": "Ni3Al: H at a vacancy of Ni, near Ni on the Al site"}]}]}